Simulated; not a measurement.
{"formula": "Mg14FeVO16", "space_group": "Pmmm", "property": "band gap", "method": {"name": "HSE06, without phonons or spin–orbit coupling", "program": "dft", "known_error": "In our tests on 44 magnetic insulators of 3d metals, HSE06 missed the measured gap, mostly an edge of absorption, by 0.7 eV on average, and was usually too wide."}, "notes": ["Excitations within a partly filled d shell can absorb light far below this gap.", "The remaining notes are on the crystal's structure and ground state.", "r²SCAN+U can choose the wrong magnetic order, or give one to a crystal that really has none."], "caution": "The crystal's structure or ground state is in some doubt; see the notes after the results.", "structure": {"cell": {"a": 4.234, "b": 8.413, "c": 8.465}, "sites": [["Mg", "1a", 0, 0, 0], ["Mg", "1e", 0, 0.5, 0], ["Mg", "2o", 0.5, 0.2495, 0], ["Mg", "2p", 0.5, 0.249, 0.5], ["Mg", "2s", 0.5, 0, 0.2504], ["Mg", "2t", 0.5, 0.5, 0.249], ["Mg", "4u", 0, 0.2491, 0.248], ["Fe", "1c", 0, 0, 0.5], ["V", "1g", 0, 0.5, 0.5], ["O", "1b", 0.5, 0, 0], ["O", "1d", 0.5, 0, 0.5], ["O", "1f", 0.5, 0.5, 0], ["O", "1h", 0.5, 0.5, 0.5], ["O", "2m", 0, 0.251, 0], ["O", "2n", 0, 0.2468, 0.5], ["O", "2q", 0, 0, 0.242], ["O", "2r", 0, 0.5, 0.2457], ["O", "4v", 0.5, 0.2504, 0.251]], "relaxed_in": "r²SCAN+U (U = 2.5 eV on Fe and 1 eV on V)", "starting_structure": "a calculated one from the Materials Project"}, "values": {"band_gap_eV": 3.21, "gap_type": null, "least_direct_gap_eV": null, "sizes_of_the_largest_moments_within_atomic_spheres_μB": {"Fe": 3.41, "V": 2.19}}, "ground_state": {"method": "r²SCAN+U", "program": "dft", "energy_above_hull_meV_per_atom": 31, "band_gap_eV": 2.53, "magnetic_order": "antiferromagnetic"}, "notes_on_the_results": {"notes": ["Whether the gap is direct is left open, since the calculated cell, of 64 atoms, is nearly 32 copies of a smaller one, whose bands it folds together.", "The remaining notes are on the crystal's structure and ground state.", "The lowest calculated mixture of competing phases rests on the fitted energy of Fe, with which that metal's compounds are usually off by 0.1 eV for each of its atoms, and seldom by over 0.3. Alloys and other metal-rich compounds of Fe are left out in r²SCAN+U, and one of them might lower the mixture."]}, "run_times": {"this_property": ["HSE06 single point with band energies (64 atoms, 8 k-points, bands at 5 k-points, spin-polarised): 67 s on 32 vCPUs (AMD EPYC)."]}}